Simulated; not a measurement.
{"formula": "K4Zn3PdF12", "space_group": "Im-3m", "property": "relaxed structure and formation energy", "method": {"name": "r²SCAN", "program": "dft", "known_error": "On oxides and halides in our tests, it missed measured formation enthalpies by 0.07 eV per atom and volumes by 1% on average. Its competing phases and elements may have used any of our builds. Put on one zero, their energies agreed within 0.13 meV per atom in nine of ten, but about one magnetic run in fifty ended in another state."}, "notes": ["A learned potential took the relaxation's first steps, and DFT finished it. No distortion of lower symmetry was looked for, except any that an order of spins or orbitals brings, so the crystal may be unstable against one.", "The hull is built from a list of measured and predicted phases of these elements, in the same method. Most of those were relaxed by a learned potential and then loosely by DFT, which in a few left the potential's cell as it was.", "In our tests the cohesive energies of 22 transition metals missed by 0.4 eV per atom on average, and a compound carries its elements' errors in proportion.", "A label such as F1 counts that element's sites, in the structure's order.", "The formation energy is relative to bcc K, hcp Zn, fcc Pd (ferromagnetic in r²SCAN, unlike the real metal; the moments lower that metal by about 10 meV per Pd atom) and F₂ molecules.", "Our list of phases has no other structure of this formula, so none was compared.", "r²SCAN can choose the wrong magnetic order, or give one to a crystal that really has none."], "caution": "Some of these results are doubtful; see the notes after them.", "values": {"formation_energy_eV_per_atom": -2.644, "energy_above_hull_meV_per_atom": 13, "cohesive_energy_eV_per_atom": 3.77, "band_gap_eV": 2.13, "density_g_per_cm3": 4.12, "volume_Å3_per_atom": 13.86, "magnetic_order": "antiferromagnetic", "kind_of_order_is_decided_in_this_method": true, "net_moment_μB_per_formula_unit": 0.0, "dimensions_of_bonding": 3, "is_polar": false, "nearest_neighbours_Å": {"Zn–F": 1.97, "Pd–F": 2.14, "K–F": 2.9}, "neighbours": {"K": "12 F (6 at 2.90 and 6 at 2.91 Å) [KF₁₂ cuboctahedron]", "Zn": "6 F (2 at 1.97 and 4 at 2.05 Å) [ZnF₆ octahedron]", "Pd": "6 F at 2.14 Å [PdF₆ octahedron]", "F1": "2 Zn at 2.05 Å (180° apart) and 4 K at 2.90 Å", "F2": "1 Zn at 1.97 Å, 1 Pd at 2.14 Å (Zn–F–Pd 180°) and 4 K at 2.91 Å"}, "shortest_distances_of_other_pairs_Å": {"K–Zn": 3.56, "K–Pd": 3.56}, "lowest_mixture_of_other_formulas": [{"formula": "KZnF3", "space_group": "Pm-3m", "share_of_atoms": 0.75, "formation_energy_eV_per_atom": -2.836, "structure_is_from": "the Materials Project"}, {"formula": "KPdF3", "space_group": "Pm-3m", "share_of_atoms": 0.25, "formation_energy_eV_per_atom": -2.121, "structure_is_from": "the Materials Project"}], "energy_above_that_mixture_meV_per_atom": 13}, "structure": {"cell": {"a": 8.215}, "sites": [["K", "8c", 0.25, 0.25, 0.25], ["Zn", "6b", 0, 0.5, 0.5], ["Pd", "2a", 0, 0, 0], ["F", "12d", 0.25, 0, 0.5], ["F", "12e", 0.2605, 0, 0]], "relaxed_in": "r²SCAN", "before_relaxation": {"source": "a calculated one from the Alexandria database", "space_group": "Im-3m", "cell": {"a": 8.371}, "sites": [["K", "8c", 0.25, 0.25, 0.25], ["Zn", "6b", 0, 0.5, 0.5], ["Pd", "2a", 0, 0, 0], ["F", "12d", 0.25, 0, 0.5], ["F", "12e", 0.26, 0, 0]]}}, "notes_on_the_results": {"notes": ["Through its 6 F, Zn shares corners with 4 Zn (Zn–F–Zn 180°) and 2 Pd. Through its 6 F, Pd shares corners with 6 Zn. That count leaves out K.", "The spins lie 7.1 Å or more apart and hardly couple, so they would be paramagnetic at all but the lowest temperatures.", "Whether the band gap is direct is left open, since the calculated cell, of 40 atoms, is nearly 8 copies of a smaller one, whose bands it folds together.", "Without a U, the gap in r²SCAN of a compound with moments on an open d shell can be several times too narrow."]}, "run_times": {"relaxation_and_ground_state": ["The learned potential PET-MAD, first guess at the structure, which DFT may not use (20 atoms): 15 s on 4 vCPUs (Intel Xeon).", "r²SCAN single point, 6 runs: from 8 s (20 atoms, 32 k-points, light settings) to 25 s (20 atoms, 6×6×6 k-mesh, spin-polarised) on 4 vCPUs (Intel Xeon), summing to 1.8 min.", "r²SCAN single point (40 atoms, 108 k-points, spin-polarised): 34 s on 16 vCPUs (Intel Xeon).", "r²SCAN relaxation (20 atoms, 32 k-points, spin-polarised, 5 steps): 20 s on 4 vCPUs (Intel Xeon).", "r²SCAN single point with band energies, 3 runs (40 atoms, 108 k-points, spin-polarised): from 34 s (bands at 8 k-points) to 94 s (bands at 42 k-points) on 16 vCPUs (Intel Xeon), summing to 3.0 min.", "Together these used 66 vCPU-minutes."]}}